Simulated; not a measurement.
{"formula": "La4Cu3Ge", "space_group": "Pmm2", "property": "magnetic moments under pressure", "method": {"name": "r²SCAN, from cells of slightly less and more volume with the shape and atoms relaxed, at 0 K", "program": "dft", "known_error": "In our tests of r²SCAN on three strongly magnetic metals, the net moment's fall with pressure was within 12% of the measured one in two of them, but three times too small in YFe₂, and in 29 crystals whose d ln m/d ln V was 1 or more, another meta-GGA found no magnetic order in half, and typically differed by a factor of two in the rest."}, "caution": "Some of these results are doubtful; see the notes after them.", "values": {"log_moment_slope_with_log_volume": 1.73, "hydrostatic_bulk_modulus_GPa": 50.5}, "structure": {"cell": {"a": 4.204, "b": 4.376, "c": 11.174}, "sites": [["La", "1a", 0, 0, 0], ["La", "1b", 0, 0.5, 0.2898], ["La", "1c", 0.5, 0, 0.5061], ["La", "1d", 0.5, 0.5, 0.7866], ["Cu", "1a", 0, 0, 0.7042], ["Cu", "1b", 0, 0.5, 0.5883], ["Cu", "1c", 0.5, 0, 0.207], ["Ge", "1d", 0.5, 0.5, 0.076]], "relaxed_in": "r²SCAN", "starting_structure": "a calculated one from the Alexandria database"}, "ground_state": {"method": "r²SCAN", "program": "dft", "energy_above_hull_meV_per_atom": 58, "magnetic_order": "antiferromagnetic", "kind_of_order_is_decided_in_this_method": false}, "notes_on_the_results": {"notes": ["With 2% less and more volume (steps of 0.02 in ln V), and the shape and atoms relaxed, in the same magnetic order, the pressure changes by +1.05 and −0.97 GPa, which is a bulk modulus of 50.5 GPa. Each 1% of volume changes a by 0.27%, b by 0.24% and c by 0.49%.", "The integral of the spin density's size, which is 0.26 μB per atom, changes by −3.58% when squeezed and by +3.34% when stretched, so d ln m/d ln V is 1.73.", "Its elastic constants didn't settle whether the structure is mechanically stable, and these results are for it with its symmetry kept.", "The remaining notes are on the crystal's structure and ground state.", "The magnetic order is undecided, since the lowest states are too close to rank with confidence. DFT often gives a metal weak moments that the real one lacks, so this one's may not be real."]}, "run_times": {"this_property": ["r²SCAN relaxation in a fixed cell, 8 runs (16 atoms, 252 k-points, spin-polarised): from 2.6 min (1 step) to 14 min (3 steps) on 16 vCPUs, summing to 52 min."]}}